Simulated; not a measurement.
{"formula": "V5Fe4P4", "space_group": "I4/m", "property": "magnetic ordering temperature, exchange couplings and magnons", "method": {"name": "r²SCAN linear response, with a classical Monte Carlo", "program": "The DFT code and UppASD 6.0.2"}, "notes": ["These values belong to the calculated collinear order, which may well not be the real one, and another order would have others.", "The spins are turned slightly, with all the electrons free to relax, and the energy is mapped on E = −Σ J e·e over pairs of unit vectors, so a positive J favours parallel spins.", "The Curie–Weiss temperature is much rougher than an ordering temperature, and can have the wrong sign where couplings compete.", "A coupling's neighbours are the number of such pairs that an atom of its first site has, on average.", "An element's sites are numbered as they come in the structure.", "The remaining notes are on the crystal's structure and ground state.", "r²SCAN puts the magnetic metals Cr, Fe and Co too low in energy beside many of their compounds, so one that has been made can seem unstable, most of all where that element is among its competing phases.", "r²SCAN can give a metal moments that are too large, or that the real one lacks, and can choose the wrong order."], "structure": {"cell": {"a": 9.808, "c": 3.289}, "sites": [["V", "2a", 0, 0, 0], ["V", "8h", 0.3068, 0.3787, 0], ["Fe", "8h", 0.1026, 0.5912, 0], ["P", "8h", 0.0636, 0.2411, 0]], "relaxed_in": "r²SCAN", "starting_structure": "a guess, made by putting other elements into a known structure and scaling its cell"}, "values": {"curie_temperature_K": 552, "mean_field_temperature_K": 1360, "curie_weiss_temperature_K": 1290, "model_keeps_the_order": true, "magnon_bandwidth_meV": 719, "spin_wave_stiffness_meV_Å2": 140, "exchange_stiffness_pJ_per_m": 4.2, "mean_spins_with_what_they_induce_μB": {"V1": 0.71, "V2": 0.71, "Fe": 2.43}, "chief_couplings": [{"pair": "Fe–Fe", "distance_Å": 2.52, "neighbours": 4, "spins": "parallel", "J_meV": 96.9}, {"pair": "Fe–Fe", "distance_Å": 2.69, "neighbours": 1, "spins": "parallel", "J_meV": -59.5}, {"pair": "Fe–Fe", "distance_Å": 5.66, "neighbours": 2, "spins": "parallel", "J_meV": -5.5}, {"pair": "V2–Fe", "distance_Å": 2.69, "neighbours": 2, "spins": "parallel", "J_meV": 20.7}, {"pair": "V2–Fe", "distance_Å": 2.89, "neighbours": 1, "spins": "parallel", "J_meV": -10.9}, {"pair": "V2–Fe", "distance_Å": 2.89, "neighbours": 1, "spins": "parallel", "J_meV": 9.4}, {"pair": "V2–Fe", "distance_Å": 4.37, "neighbours": 4, "spins": "parallel", "J_meV": -3.1}, {"pair": "V2–Fe", "distance_Å": 4.37, "neighbours": 2, "spins": "parallel", "J_meV": 2.3}, {"pair": "V1–V2", "distance_Å": 2.78, "neighbours": 8, "spins": "opposed", "J_meV": -21.3}, {"pair": "V2–V2", "distance_Å": 3.16, "neighbours": 2, "spins": "parallel", "J_meV": 4.4}]}, "ground_state": {"method": "r²SCAN", "program": "dft", "energy_above_hull_meV_per_atom": 51, "magnetic_order": "ferrimagnetic"}, "notes_on_the_results": {"notes": ["In this calculation it is a metal.", "All of one atom's couplings add up to: V1 +160, V2 +95.8, Fe +396 meV. In such a sum each counts as positive where it favours this order. The model fades them out between 12 and 24 Å, and each sum is of the faded ones, though the chief couplings are given whole. In the model, parallel spins lie 35 meV per spin above this order, with the structure held.", "In the model this order is stable against every small turn, so no spiral, canting or other order lies lower.", "Near its ordering temperature its more weakly coupled spins have lost most of their order, which loosens the ties among the rest. So that temperature is from a second Monte Carlo, on a larger sample that is shaped for the stiffness left there. It is only an estimate, and may be the temperature at which the order spreads across one of that sample's layers. Pairs with the small moments of V1 and V2 carry 47% of the couplings. Such moments change their size as they turn, which the model leaves out, so the temperatures are rough. Couplings that oppose this order cancel 33% of those that favour it. The Monte Carlo's figure is sensitive to errors in that share. In a ferrimagnet the Curie–Weiss temperature describes only the susceptibility far above the transition, and says little about the transition itself.", "The magnons are from linear spin-wave theory without anisotropy. Their stiffness is the geometric mean of three principal values that run from 76 to 470 meV Å². The higher magnons would be broadened by the electrons' spin flips.", "The response is on a k-mesh of 625 points, with a smearing of 0.1 eV.", "A metal's distant couplings converge slowly. In our test on 142 metals of up to 16 atoms, by the force theorem, a k-mesh 1.5 times as fine, with the couplings faded out by 36 Å, changed the mean-field temperature by a median 1%. It changed those stiffnesses and magnon speeds that we would give as values by a median 3%, and one in ten by over 14%, and it reversed the order's stability against small turns in 9 of the metals."]}, "run_times": {"this_property": ["r²SCAN single point (13 atoms, 96 k-points, spin-polarised, light settings): 14 s on 4 vCPUs (AMD EPYC).", "r²SCAN single point with exchange couplings (13 atoms, 625 k-points, spin-polarised): 14 min on 16 vCPUs (Intel Xeon).", "UppASD, classical Heisenberg Monte Carlo temperature scan with the model's ground state and spin waves (9 spins and 14,885 couplings per cell, supercells of some thousands of spins): 15 min on 4 vCPUs (AMD EPYC).", "UppASD, classical Heisenberg Monte Carlo temperature scan on a larger sample (a supercell of some tens of thousands of spins): 26 min on 16 vCPUs (AMD EPYC).", "Together these used 12 vCPU-hours."]}}